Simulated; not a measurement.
{"formula": "ZnGa8Al5", "space_group": "I-4", "property": "electric field gradients and quadrupole couplings", "method": {"name": "r²SCAN", "program": "dft", "known_error": "In our tests on 74 crystals, 83 quadrupole couplings of various elements lay typically 10% from the measured ones, and within 25% four times in five, though small ones can be far off."}, "notes": ["The gradients are for atoms at rest. Vzz is the tensor's principal value of largest size. A coupling is the size of eQVzz/h, for the isotope's tabulated quadrupole moment Q (Stone, IAEA, INDC(NDS)-0833, 2021). A site's number counts its element's sites in the structure's order."], "caution": "Some of these results are doubtful; see the notes after them.", "values": {"sites": {"Zn": {"Vzz_1e21_V_per_m2": -4.53, "asymmetry": 0.0, "isotope": "67Zn", "quadrupole_coupling_size_MHz": 13.4, "highest_NQR_line_MHz": 4.01}, "Ga1": {"Vzz_1e21_V_per_m2": 3.51, "asymmetry": 0.61, "isotope": "69Ga", "quadrupole_coupling_size_MHz": 14.5, "highest_NQR_line_MHz": 7.7}, "Ga2": {"Vzz_1e21_V_per_m2": -4.2, "asymmetry": 0.82, "isotope": "69Ga", "quadrupole_coupling_size_MHz": 17.4, "highest_NQR_line_MHz": 9.61}, "Al1": {"Vzz_1e21_V_per_m2": -0.45, "asymmetry": 0.0, "Vzz_axis": "along c", "isotope": "27Al", "quadrupole_coupling_size_MHz": 1.59, "highest_NQR_line_MHz": 0.478}, "Al2": {"Vzz_1e21_V_per_m2": 1.06, "asymmetry": 0.99, "isotope": "27Al", "quadrupole_coupling_size_MHz": 3.77, "highest_NQR_line_MHz": 0.997}}}, "structure": {"cell": {"a": 8.559, "c": 6.955}, "sites": [["Zn", "2a", 0, 0, 0], ["Ga", "8g", 0.0585, 0.1542, 0.3214], ["Ga", "8g", 0.1752, 0.3386, 0.0094], ["Al", "2c", 0, 0.5, 0.25], ["Al", "8g", 0.1512, 0.3932, 0.6271]], "relaxed_in": "r²SCAN", "starting_structure": "a calculated one from the Alexandria database"}, "ground_state": {"method": "r²SCAN", "program": "dft", "energy_above_hull_meV_per_atom": 125, "magnetic_order": "none"}, "notes_on_the_results": {"notes": ["By Löwdin's projections, Al1's p orbital along the axis of Vzz holds 0.64 electrons, and the two across it 0.62 each on average; Al2's p orbital along the axis of Vzz holds 0.61 electrons, and the two across it 0.64 each on average. These counts move charge from anions to cations, so they compare only between sites with like neighbours, and to about 0.03 electron. In our tests an imbalance of under 0.2 electron followed the gradient poorly.", "At Zn, Ga1 and Ga2, a coarser mesh of k-points may change the gradient by up to a quarter, or by 0.04 × 10²¹ V/m² where it is small.", "Where the asymmetry is near 1, Vzz's sign and axis say little.", "The remaining notes are on the crystal's structure and ground state.", "The crystal's relaxation moved far from the starting structure."]}, "run_times": {"this_property": ["r²SCAN single point with electric field gradients, 2 runs (14 atoms): 11 s (7×7×7 k-mesh) and 17 s (9×9×9 k-mesh) on 16 vCPUs (AMD EPYC).", "r²SCAN single point (14 atoms, 7×7×7 k-mesh): 30 s on 16 vCPUs (Intel Xeon).", "Together these used 15 vCPU-minutes."]}}